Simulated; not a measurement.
{"formula": "C14H8N2O4", "space_group": "Pc", "property": "effective masses", "method": {"name": "r²SCAN+rVV10 without spin–orbit coupling or phonons, as the bare bands' conductivity masses, averaged over each edge's carriers at 300 K", "program": "The DFT code and BoltzTraP2 26.3.1"}, "notes": ["A carrier's mass is the harmonic mean over directions.", "The distance to the next band is the least at one k-point, among the states within 0.1 eV of the edge.", "A density-of-states mass gives the effective density of states at 300 K, and can lie under the conductivity mass where a band isn't parabolic.", "Values are capped at 50 mₑ. A heavier mass is only rough, and the interpolation's noise can make it far too light.", "Coordinates of k are in the reciprocal axes of the conventional cell.", "The remaining notes are on the crystal's structure and ground state.", "In a crystal of molecules, the gap in r²SCAN+rVV10 was typically 35 to 45% narrower than by G₀W₀ in our tests."], "values": {"electron_mass_mₑ": 12, "electron_masses_by_direction_mₑ": {"along b": 4.4, "at 3° from a": "over 50", "at 3° from the normal to the ab plane": "over 50"}, "electron_density_of_states_mass_mₑ": 8.3, "effective_density_of_conduction_states_at_300_K_per_cm3": 6e+20, "conduction_bottom_at": "zone-boundary point k = (0.5, 0.5, 0)", "distance_to_the_next_conduction_band_eV": 0.0, "hole_mass_mₑ": 3.0, "hole_masses_by_direction_mₑ": {"along b": 1.0, "at 3° from a": "over 50", "at 3° from the normal to the ab plane": "over 50"}, "hole_density_of_states_mass_mₑ": 7.0, "effective_density_of_valence_states_at_300_K_per_cm3": 4.7e+20, "valence_top_at": "zone-boundary point k = (0.5, 0, 0)", "distance_to_the_next_valence_band_eV": 0.0}, "structure": {"cell": {"a": 6.598, "b": 3.601, "c": 23.713, "beta": 101.1}, "sites": [["C", "2a", 0, 0.0423, 0], ["C", "2a", 0.0631, -0.0162, 0.563], ["C", "2a", 0.0983, 0.0889, 0.6793], ["C", "2a", 0.2466, 0.1177, 0.0983], ["C", "2a", 0.262, 0.06, 0.1572], ["C", "2a", 0.3556, 0.1051, 0.3652], ["C", "2a", 0.4424, 0.2537, 0.3214], ["C", "2a", 0.4749, 0.053, 0.4197], ["C", "2a", 0.6518, 0.3395, 0.3332], ["C", "2a", 0.683, 0.1519, 0.4305], ["C", "2a", 0.7317, 0.23, 0.5367], ["C", "2a", 0.7755, 0.2923, 0.3871], ["C", "2a", 0.9005, 0.1371, 0.585], ["C", "2a", 0.9134, 0.1903, 0.6433], ["H", "2a", 0.1133, 0.1304, 0.7252], ["H", "2a", 0.1942, 0.027, 0.357], ["H", "2a", 0.3719, 0.2382, 0.0809], ["H", "2a", 0.3517, 0.3033, 0.279], ["H", "2a", 0.4038, 0.1342, 0.1862], ["H", "2a", 0.4067, 0.0655, 0.9536], ["H", "2a", 0.787, 0.3073, 0.6606], ["H", "2a", 0.9356, 0.3759, 0.3952], ["O", "2a", 0.0906, 0.176, 0.9651], ["O", "2a", 0.5697, 0.3867, 0.5369], ["O", "2a", 0.6306, 0.4081, 0.7429], ["O", "2a", 0.9338, 0.4614, 0.7968], ["N", "2a", 0.7454, 0.4994, 0.2879], ["N", "2a", 0.8, 0.1124, 0.4865]], "relaxed_in": "r²SCAN+rVV10", "starting_structure": "a measured one from the Crystallography Open Database"}, "ground_state": {"method": "r²SCAN+rVV10", "program": "dft", "energy_above_hull_meV_per_atom": 346, "magnetic_order": "none"}, "notes_on_the_results": {"notes": ["Electrons, whose edge lies at the zone-boundary point k = (0.5, 0.5, 0): 4.40 mₑ along b, 74 at 3° from a and 120 at 3° from the normal to the ab plane, with a harmonic mean of 12.0. Their density-of-states mass, with all bands and valleys, is 8.26 mₑ. At the edge's own wavevector, the next band lies 0.02 eV higher. Among the states within 0.1 eV of the edge, that vertical distance falls to zero.", "Holes, whose edge lies at the zone-boundary point k = (0.5, 0, 0): 1.01 mₑ along b, 310 at 3° from a and 1800 at 3° from the normal to the ab plane, with a harmonic mean of 3.01. Their density-of-states mass, with all bands and valleys, is 7.03 mₑ. Two bands meet at the edge, to within 5 meV."], "on_the_method": {"known_error": "We have no test on crystals of molecules or on bands as narrow as its electrons' and holes', whose masses depend strongly on the functional, and whose real carriers often hop as small polarons."}}, "run_times": {"this_property": ["r²SCAN+rVV10 single point with band energies, 5 runs (56 atoms, 20 k-points): from 28 s (bands at 35 k-points) to 2.1 min (bands at 320 k-points) on 16 vCPUs (Intel Xeon), summing to 6.6 min.", "BoltzTraP2, band interpolation and Boltzmann transport (56 atoms, 6 bands, 242 irreducible k-points): 3 s on 4 vCPUs (Intel Xeon).", "Together these used 1.8 vCPU-hours."]}}